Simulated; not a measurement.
{"formula": "SrAl2Si2O8", "space_group": "C2/c", "property": "effective masses", "method": {"name": "r²SCAN without spin–orbit coupling or phonons, as the bare bands' conductivity masses, averaged over each edge's carriers at 300 K", "program": "The DFT code and BoltzTraP2 26.3.1", "known_error": "We have no test on bands as narrow as its holes', whose masses depend strongly on the functional, and whose real carriers often hop as small polarons, while in our tests the electrons' masses of 12 semiconductors were 8% off HSE06's."}, "notes": ["A carrier's mass is the harmonic mean over directions.", "The distance to the next band is the least at one k-point, among the states within 0.1 eV of the edge.", "Coordinates of k are in the reciprocal axes of the conventional cell.", "The remaining notes are on the crystal's structure and ground state.", "A real form can lie above another if it is made at high pressure or temperature. DFT can also misrank two forms, as r²SCAN puts rutile above anatase, and hcp Co above bcc.", "The gap in r²SCAN is typically 20 to 30% too narrow, by our tests."], "caution": "Some of these results are doubtful; see the notes after them.", "values": {"electron_mass_mₑ": 0.48, "electron_masses_by_direction_mₑ": {"at 26° from the normal to the bc plane": 0.46, "along b": 0.48, "at 26° from c": 0.48}, "electron_density_of_states_mass_mₑ": 0.47, "effective_density_of_conduction_states_at_300_K_per_cm3": 8.1e+18, "conduction_bottom_at": "Γ", "distance_to_the_next_conduction_band_eV": 1.64, "hole_mass_mₑ": 13, "hole_masses_by_direction_mₑ": {"at 29° from a": 6.7, "at 29° from the normal to the ab plane": 21, "along b": 26}, "hole_density_of_states_mass_mₑ": 15, "effective_density_of_valence_states_at_300_K_per_cm3": 1.4e+21, "valence_top_at": "near k = (0.64, 0, 0.16)", "distance_to_the_next_valence_band_eV": 0.0}, "structure": {"cell": {"a": 13.088, "b": 13, "c": 8.405, "beta": 99.95}, "sites": [["Sr", "8f", 0.1847, 0.2473, 0.202], ["Al", "8f", 0.0799, 0.3704, 0.5231], ["Al", "8f", 0.1332, 0.0728, 0.8863], ["Si", "8f", 0.0786, 0.1371, 0.5126], ["Si", "8f", 0.1416, 0.4237, 0.8992], ["O", "8f", 0.0461, 0.1319, 0.9948], ["O", "8f", 0.0545, 0.3742, 0.9923], ["O", "8f", 0.1078, 0.25, 0.4473], ["O", "8f", 0.1196, 0.0593, 0.3876], ["O", "8f", 0.1318, 0.4532, 0.3952], ["O", "8f", 0.1386, 0.1242, 0.6969], ["O", "8f", 0.1437, 0.3754, 0.7224], ["O", "8f", 0.2498, 0.3785, 0.0042]], "relaxed_in": "r²SCAN", "starting_structure": "a calculated one from the Materials Project"}, "ground_state": {"method": "r²SCAN", "program": "dft", "energy_above_hull_meV_per_atom": 9, "magnetic_order": "none"}, "notes_on_the_results": {"notes": ["A check of the slopes at some points suggests that the interpolation makes the holes about 9% too heavy.", "The remaining notes are on the crystal's structure and ground state.", "The crystal lies 9 meV per atom above another structure of this formula, one from OQMD in space group P2_1/c."]}, "run_times": {"this_property": ["r²SCAN single point with band energies, 6 runs (52 atoms, 18 k-points): from 11 s (bands at 1 k-point) to 89 s (bands at 320 k-points) on 16 vCPUs (AMD EPYC), summing to 4.5 min.", "BoltzTraP2, band interpolation and Boltzmann transport (52 atoms, 12 bands, 350 irreducible k-points): 3 s on 4 vCPUs (Intel Xeon).", "Together these used 72 vCPU-minutes."]}}